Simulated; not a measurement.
{"formula": "MnZn6Al", "space_group": "P4/mmm", "property": "electric field gradients and quadrupole couplings", "method": {"name": "r²SCAN", "program": "dft", "known_error": "In our tests on 74 crystals, none a known magnet or with a U, 83 quadrupole couplings lay typically 10% from the measured ones, but small ones can be far off, and in four salts with nearly degenerate d orbitals Fe's Mössbauer splittings were mostly 1.6 to 3 times too large."}, "notes": ["The gradients are for atoms at rest. Vzz is the tensor's principal value of largest size. A coupling is the size of eQVzz/h, for the isotope's tabulated quadrupole moment Q (Stone, IAEA, INDC(NDS)-0833, 2021). A site's number counts its element's sites in the structure's order.", "The gradients are those of the magnetic state, whose order, uneven filling of the orbitals or slight distortion can give a site a gradient or an asymmetry that the structure's symmetry forbids. Where it makes a site's atoms differ, the largest is given. An NQR line leaves out the hyperfine field of that order, which would split it.", "The remaining notes are on the crystal's structure and ground state.", "r²SCAN can give a metal moments that are too large, or that the real one lacks, and can choose the wrong order."], "caution": "Some of these results are doubtful; see the notes after them.", "structure": {"cell": {"a": 5.459, "c": 3.863}, "sites": [["Mn", "1a", 0, 0, 0], ["Zn", "2f", 0, 0.5, 0], ["Zn", "4k", 0.2462, 0.2462, 0.5], ["Al", "1c", 0.5, 0.5, 0]], "relaxed_in": "r²SCAN", "starting_structure": "a calculated one from the Alexandria database"}, "values": {"sites": {"Mn": {"Vzz_1e21_V_per_m2": -0.66, "asymmetry": 0.16, "isotope": "55Mn", "quadrupole_coupling_size_MHz": 5.31, "highest_NQR_line_MHz": 1.58}, "Zn1": {"Vzz_1e21_V_per_m2": -3.13, "asymmetry": 0.03, "isotope": "67Zn", "quadrupole_coupling_size_MHz": 9.23, "highest_NQR_line_MHz": 2.77}, "Zn2": {"Vzz_1e21_V_per_m2": 1.33, "asymmetry": 0.2, "isotope": "67Zn", "quadrupole_coupling_size_MHz": 3.92, "highest_NQR_line_MHz": 1.17}, "Al": {"Vzz_1e21_V_per_m2": 0.52, "asymmetry": 0.63, "Vzz_axis": "at right angles to c (towards a neighbouring Zn)", "isotope": "27Al", "quadrupole_coupling_size_MHz": 1.83, "highest_NQR_line_MHz": 0.515}}}, "ground_state": {"method": "r²SCAN", "program": "dft", "energy_above_hull_meV_per_atom": 72, "magnetic_order": "antiferromagnetic"}, "notes_on_the_results": {"notes": ["By Löwdin's projections, Al's p orbital along the axis of Vzz holds 1.11 electrons, and the two across it 1.13 each on average. These counts move charge from anions to cations, so they compare only between sites with like neighbours, and to about 0.03 electron. In our tests an imbalance of under 0.2 electron followed the gradient poorly.", "At Mn, Zn1 and Zn2, a coarser mesh of k-points may change the gradient by up to a quarter, or by 0.04 × 10²¹ V/m² where it is small.", "The remaining notes are on the crystal's structure and ground state.", "In its magnetic order, a distortion strains the crystal by up to 1.3%, which is averaged out in the structure that is given."]}, "run_times": {"this_property": ["r²SCAN single point with electric field gradients, 2 runs (16 atoms, spin-polarised): 15 s (420 k-points) and 59 s (900 k-points) on 16 vCPUs.", "r²SCAN single point (16 atoms, 420 k-points, spin-polarised): 24 s on 16 vCPUs (AMD EPYC).", "Together these used 26 vCPU-minutes."]}}